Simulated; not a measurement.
{"formula": "Al2O3", "space_group": "R-3c", "property": "the thermal expansion, the Grüneisen parameter, and the volume and bulk modulus when warm", "method": {"name": "quasi-harmonic phonons, starting from the crystal as relaxed in r²SCAN", "program": "The DFT code; the learned potential PET-OMAD; the learned potential PET-MAD; the learned potential PET-OMat", "settings": {"functional": "PBEsol", "axes": true}, "run_in": "PBEsol", "by_quantity": ["bulk modulus: PBEsol, Reuss's bound at 300 K, on the crystal relaxed again in that", "Grüneisen parameter: PBEsol, quasi-harmonic to first order, at 300 K, on the crystal relaxed again in that", "heat capacity: PBEsol, quasi-harmonic to first order, at constant pressure, with the electrons' part, if any, at 300 K, on the crystal relaxed again in that", "linear thermal expansion: PBEsol, quasi-harmonic to first order, at 300 K, on the crystal relaxed again in that; a mean over directions", "mean linear thermal expansion: PBEsol, quasi-harmonic to first order, on the crystal relaxed again in that; a mean over directions"], "in_general": "Phonons at a few wavevectors are calculated with the crystal pulled and pushed, after relaxing it in the chosen functional. Grüneisen's relation gives the expansion, at the volume of 0 K. Further anharmonicity and magnetic disorder are left out. For 50 simple crystals at 300 K, PBEsol and r²SCAN were typically 5–10% off measurement, and one time in ten a quarter off (Adachi, 2009; Corruccini and Gniewek, 1961; others). The DFT code gives the forces and stresses. Our own scripts take the compliance and the phonons by finite differences, and sum over the modes. Learned potentials, on structures that they relaxed, usually guide the choice of wavevectors and swelling.", "caveats": ["Learned potentials only chose its wavevectors and screened its stability.", "This first-order formula was chosen here over the full quasi-harmonic one because it matched measured expansions better, and this crystal may have been among those compared."]}, "caution": "Some of these results are doubtful; see the notes after them.", "structure": {"cell": {"a": 4.759, "c": 12.995}, "sites": [["Al", "12c", 0, 0, 0.1481], ["O", "18e", 0.3064, 0, 0.25]], "relaxed_in": "r²SCAN", "starting_structure": "a measured one from the Crystallography Open Database"}, "values": {"mean_linear_thermal_expansion_at_300_K_by_PBEsol_in_10⁻⁶/K": 6.0, "mean_linear_thermal_expansion_from_300_to_1000_K_by_PBEsol_in_10⁻⁶/K": 8.1, "mean_Grüneisen_parameter_at_300_K_by_PBEsol": 1.35, "thermal_pressure_coefficient_at_300_K_by_PBEsol_in_MPa/K": 4.22, "Reuss_bulk_modulus_at_300_K_by_PBEsol_in_GPa": "232.4 (and 241.8 at 0 K without vibrations)", "heat_capacity_at_constant_pressure_at_300_K_by_PBEsol_in_J/(K·mol_of_atoms)": 16.4, "volume_at_300_K_with_vibrations_by_PBEsol_in_Å³_per_atom": "8.67 (and 8.56 without them)", "mean_linear_thermal_expansion_at_300_K_in_the_full_quasi-harmonic_approximation_by_PBEsol_in_10⁻⁶/K": 6.1, "share_of_the_positive_part_of_the_expansion_at_300_K_that_modes_with_a_negative_Grüneisen_parameter_cancel_by_PBEsol_in_%": 0, "thermal_expansion_along_a_at_300_K_by_PBEsol_in_10⁻⁶/K": 5.7, "thermal_expansion_along_b_at_300_K_by_PBEsol_in_10⁻⁶/K": 5.7, "thermal_expansion_along_c_at_300_K_by_PBEsol_in_10⁻⁶/K": 6.6, "lowest_thermal_expansion_in_any_direction_at_300_K_by_PBEsol_in_10⁻⁶/K": 5.7, "highest_thermal_expansion_in_any_direction_at_300_K_by_PBEsol_in_10⁻⁶/K": 6.6}, "notes_on_the_results": {"notes": ["Thermal expansion, quasi-harmonic to first order, in the DFT code with PBEsol, after relaxing the crystal again in that method, to 8.56 Å³ per atom. The phonons are frozen waves at 2 special wavevectors, in supercells of up to 40 atoms, with the crystal pulled and pushed by up to 0.8%. As a check, a set that samples the zone more coarsely (one special wavevector, in a supercell of 20 atoms) gives a mean coefficient of 6.0 × 10⁻⁶/K and a mean Grüneisen parameter of 1.34. Along an axis the two sets differ by up to 0.1. Both sets were chosen by the learned potentials PET-OMAD and PET-MAD, which give 6.2 and 6.6 × 10⁻⁶/K for the mean coefficient, on structures that the potentials relaxed and DFT didn't.", "At 300 K the mean linear coefficient is 6.0 × 10⁻⁶/K: 5.7 across c and 6.6 along c. The mean coefficient is 1.0 at 100 K, 3.9 at 200 K, 7.2 at 400 K, 7.9 at 500 K, 8.5 at 700 K, 8.9 at 1000 K and 9.1 at 1300 K, and averages 8.1 from 300 to 1000 K. The modes and the stiffness are kept as at 0 K, so a real crystal's coefficient usually rises further when hot.", "At 300 K the coefficient is the mean Grüneisen parameter, 1.35, times the heat capacity, 3.13 J/(K cm³), over three times the bulk modulus, 234.2 GPa by Reuss's bound, all at the volume that zero-point motion gives at 0 K. The first two multiply to the thermal pressure coefficient, by which the pressure rises at fixed volume: 4.22 MPa/K. The full quasi-harmonic approximation, which lets the crystal soften as it swells and here, as a simplification, takes each frequency as a straight line in the strain, gives 6.1 × 10⁻⁶/K, and in insulators tends to overshoot.", "The lowest third of the modes, at 303 cm⁻¹ on average and with 56% of their kinetic energy on Al, have a Grüneisen parameter of 1.20, and add 2.3 × 10⁻⁶/K to the mean coefficient. For the middle third (470 cm⁻¹, 59% on O) those are 1.48 and 2.2, and for the highest (666 cm⁻¹, 77% on O) 1.44 and 1.5. In the coarser set of wavevectors the parameters differ from these by up to 0.01, and the frequencies by up to 1%. No mode at these wavevectors has a negative Grüneisen parameter.", "If the cell were held, the thermal pressure would grow by 4.19 across c and 4.29 along c, in MPa/K. The compliances that turn that into strain, at the volume of 0 K, are S₁₁ + S₁₂ = 1.82, S₁₃ = −0.45 and S₃₃ = 2.42 per TPa.", "Zero-point motion changes the static crystal's volume by +0.97%, and warming to 300 K by a further +0.23%, which makes 8.67 Å³ per atom. That takes the bulk modulus from the static crystal's 241.8 GPa to 232.4. The heat capacity at 300 K is 16.3 J/(K·mol of atoms) at constant volume, and 16.4 at constant pressure.", "The calculated modes' frequencies follow, in cm⁻¹ at the volume of 0 K, with each one's Grüneisen parameter under an even pressure in brackets. At q = (0, 0, 3/4), which stands for 25.0% of the zone: 2 × 112 (1.69), 199 (1.06), 295 (1.66), 2 × 302 (1.55), 377 (1.27), 2 × 384 (1.24), 2 × 409 (1.10), 2 × 456 (1.19), 2 × 462 (1.67), 474 (1.24), 488 (1.12), 2 × 536 (1.69), 2 × 541 (1.55), 562 (1.01), 2 × 623 (1.55), 625 (1.39), 649 (1.24), 2 × 705 (1.61), 759 (1.24), 833 (1.15). At q = (0, 1/2, 1/4), which stands for 75.0% of the zone: 221 (1.43), 241 (0.75), 245 (1.56), 263 (0.85), 297 (0.99), 316 (0.80), 359 (1.02), 371 (1.27), 386 (1.38), 390 (1.16), 393 (1.30), 398 (1.54), 402 (1.43), 459 (1.12), 467 (0.88), 470 (1.77), 487 (1.87), 492 (1.73), 533 (1.91), 557 (1.72), 559 (1.69), 583 (1.85), 602 (1.40), 604 (1.60), 655 (1.08), 661 (1.56), 709 (1.47), 725 (1.23), 763 (1.18), 802 (1.13). Here q is in the reciprocal axes of the conventional cell.", "In DFT the crystal is stable at the wavevectors that were calculated, near the volume that zero-point motion gives it, and hasn't been tested elsewhere. It is stable throughout the zone in the learned potentials PET-OMAD, PET-MAD and PET-OMat, on structures that the potentials relaxed and DFT didn't. Left out are defects, melting and other changes of phase, and any anharmonicity beyond the modes' shift with strain."]}, "run_times": {"this_calculation": ["PBEsol single point, 92 runs: from 1 s (10 atoms, 100 k-points) to 34 s (20 atoms, 75 k-points) on 4 vCPUs, summing to 27 min.", "PBEsol relaxation (10 atoms, 100 k-points, 5 steps): 10 s on 4 vCPUs (Intel Xeon).", "The learned potential PET-OMAD, relaxation, and quasi-harmonic phonons in supercells (10-atom unit cell): 74 s on 4 vCPUs (AMD EPYC).", "The learned potential PET-MAD, relaxation, and quasi-harmonic phonons in supercells (10-atom unit cell): 92 s on 4 vCPUs (AMD EPYC).", "The learned potential PET-OMat, relaxation, and quasi-harmonic phonons in supercells (10-atom unit cell): 75 s on 4 vCPUs (AMD EPYC).", "Together these used 2.1 vCPU-hours."]}}